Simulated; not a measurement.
{"formula": "AlF3", "space_group": "Im-3", "property": "spin–orbit splittings at the band edges", "method": {"name": "r²SCAN with spin–orbit coupling", "program": "dft", "known_error": "In our tests on 11 semiconductors with no atom heavier than tellurium, r²SCAN's split-off energies were typically 5% under the measured ones (in Carrier and Wei, arXiv:cond-mat/0403409), while its gaps are usually too narrow, and its spin splittings have had only one test against measurement (Sakano et al., arXiv:1205.3005)."}, "notes": ["The bands, and so the gap, were made self-consistent with spin–orbit coupling, with no atom moved.", "The crystal has an inversion, which with time reversal keeps every level twofold, so no band's spins are split.", "The remaining notes are on the crystal's structure and ground state.", "The gap of a halide in r²SCAN is typically 25 to 35% too narrow, by our tests."], "structure": {"cell": {"a": 7.064}, "sites": [["Al", "8c", 0.25, 0.25, 0.25], ["F", "24g", 0, 0.2125, 0.2829]], "relaxed_in": "r²SCAN", "starting_structure": "a calculated one from the Open Quantum Materials Database"}, "values": {"r²SCAN_gap_without_the_coupling_eV": 8.95, "r²SCAN_gap_with_the_coupling_eV": 8.95, "valence_top_at": "Γ", "conduction_bottom_at": "Γ", "valence_spin_splitting_meV": 0, "valence_spin_splitting_coefficient_α_eV_Å": 0, "conduction_spin_splitting_meV": 0, "conduction_spin_splitting_coefficient_α_eV_Å": 0}, "measured": ["Measured on AlF3 (R-3c): band gap 11.0 eV (approximate value)."], "ground_state": {"method": "r²SCAN", "program": "dft", "energy_above_hull_meV_per_atom": 0, "magnetic_order": "none"}, "notes_on_the_results": {"notes": ["Without the coupling, neither edge is a threefold level that lies clear of the other bands, so no split-off energy is given."]}, "run_times": {"this_property": ["r²SCAN+SOC single point with band energies (16 atoms, 4×4×4 k-mesh, with a search for the band edges over many further k-points): 9 s on 16 vCPUs (AMD EPYC)."]}}